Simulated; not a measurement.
{"formula": "LiAsO3", "space_group": "C2/c", "property": "surface energy and band edges", "of": {"face": "(0 1 0)", "termination": "Li, with half a plane of O at 0.37 Å and Li at 1.70 Å beneath it as cut"}, "method": {"name": "r²SCAN on a slab, with HSE06 for the band edges that are marked so", "program": "dft", "known_error": "In our tests on ten faces, ionisation energies were on average 0.4 eV off in HSE06 and 0.8 in r²SCAN, and up to 1.1 and 1.7 too low (MgO), and seven faces' affinities 0.3 and 0.4 eV off on average, and up to 0.9 and 1.2; the surface energy is untested."}, "notes": ["The cut isn't flat, but goes round some atoms.", "The cut breaks 16.1 Li–O (1.93 to 2.14 Å) bonds per nm², for the two new faces together.", "The slab is bare and stoichiometric. A learned potential (PET-OMat) chose its cut and starting positions, from which r²SCAN relaxed it, with its middle held. A reconstruction may have been missed.", "The remaining notes are on the crystal's structure and ground state.", "A real form can lie above another if it is made at high pressure or temperature. DFT can also misrank two forms, as r²SCAN puts rutile above anatase, and hcp Co above bcc.", "The gap in r²SCAN is typically 20 to 30% too narrow, by our tests."], "caution": "The crystal's structure or ground state is in some doubt; see the notes after the results.", "values": {"surface_energy_J_per_m2": 0.45, "ionisation_energy_eV": 7.78, "electron_affinity_eV": 3.72, "ionisation_energy_hse06_eV": 8.66, "electron_affinity_hse06_eV": 3.36, "gap_at_face_eV": 4.07, "tensile_surface_stress_averaged_over_directions_N_per_m": 0.6, "outer_atoms_move_out_from_slab_middle_A": {"Li": -0.3}}, "structure": {"cell": {"a": 10.147, "b": 9.326, "c": 5.224, "beta": 110.26}, "sites": [["Li", "4e", 0, 0.105, 0.25], ["Li", "4e", 0, 0.7872, 0.25], ["As", "8f", 0.2081, 0.4043, 0.2366], ["O", "8f", 0.1282, 0.2519, 0.126], ["O", "8f", 0.1195, 0.084, 0.6412], ["O", "8f", 0.1385, 0.4653, 0.4814]], "relaxed_in": "r²SCAN", "starting_structure": "a measured one from the Crystallography Open Database", "slab": {"atoms": 100, "thickness_A": 23.3, "surface_cell": {"a": 5.22, "b": 9.67, "gamma": 100.2}}}, "ground_state": {"method": "r²SCAN", "program": "dft", "energy_above_hull_meV_per_atom": 27, "magnetic_order": "none"}, "notes_on_the_results": {"notes": ["The remaining notes are on the crystal's structure and ground state.", "The crystal lies 27 meV per atom above another structure of this formula, a measured one (COD 1529820) in space group R-3."]}, "run_times": {"this_property": ["The learned potential PET-OMat, first guess at the structure, which DFT may not use (20 atoms): 8 s on 4 vCPUs (Intel Xeon).", "The learned potential PET-OMat, screening and relaxations of candidate slabs, 3 runs (at most 128 atoms): from 2.3 min (1 face) to 12 min (13 faces) on 16 vCPUs, summing to 18 min.", "r²SCAN relaxation in a fixed cell, 10 runs (cell with vacuum): from 12 s (40 atoms, 12 k-points, 8 steps) to 1.7 min (60 atoms, 8 k-points, 10 steps) on 16 vCPUs, summing to 5.8 min.", "r²SCAN single point, 14 runs (cell with vacuum): from 8 s (40 atoms, 12 k-points) to 69 s (60 atoms, 12 k-points) on 16 vCPUs, summing to 4.8 min.", "r²SCAN single point, 5 runs: from 15 s (20 atoms, 48 k-points) to 38 s (40 atoms, 6 k-points, cell with vacuum) on 4 vCPUs (Intel Xeon), summing to 1.9 min.", "r²SCAN single point with band energies, 5 runs (12 k-points, cell with vacuum): from 23 s (60 atoms, bands at 29 k-points) to 75 s (100 atoms, bands at 18 k-points) on 16 vCPUs (AMD EPYC), summing to 3.9 min.", "r²SCAN single point with band energies, 2 runs (20 atoms, bands at 1 k-point): 8 s (24 k-points) and 9 s (36 k-points) on 4 vCPUs (Intel Xeon).", "HSE06 single point with band energies (20 atoms, 24 k-points, bands at 1 k-point): 8 s on 16 vCPUs (AMD EPYC).", "HSE06 single point, 5 runs (6 k-points, cell with vacuum): from 21 s (40 atoms) to 72 s (60 atoms) on 16 vCPUs (AMD EPYC), summing to 3.4 min.", "Together these used 9.7 vCPU-hours.", "These runs were for 5 cuts of its faces together."]}}